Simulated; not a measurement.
{"formula": "Mg3ZnO4", "space_group": "Pm-3m", "property": "point defect", "of": {"defect": "Cl on O's site", "site": ["O", "3d", 0.5, 0, 0]}, "method": {"name": "r²SCAN supercell at one k-point, searched from several starting structures in PBEsol, corrected for its size, and set against HSE06's band edges", "program": "VASP 6.6.1, with our DFT code for the band edges and the permittivity, and pydefect 0.10.1 for the correction", "known_error": "Twenty donors' levels were 0.15 eV from measured ones on average, but the seven deeper than 0.1 eV were 0.4 off and the worst 1.4; formation energies were 0.5 eV off for Schottky and Frenkel pairs, nearly all in halides, and a like calculation of neutral oxygen vacancies was 0.8 eV off."}, "notes": ["Cl₂ and O₂ are taken as no richer than at 1000 K and 1 bar, and all else is at 0 K.", "The remaining notes are on the crystal's structure and ground state.", "The gap in r²SCAN is typically 20 to 30% too narrow, by our tests."], "caution": "Some of these results are doubtful; see the notes after them.", "values": {"host_band_gap_eV": 4.2, "stable_charges": [1, 0], "transition_levels": [{"charges": "+1/0", "above_valence_band_eV": 4.17, "below_conduction_band_eV": 0.03, "kind": "shallow donor"}], "formation_energy_with_fermi_level_at_valence_band_top_eV": {"+1": 0.52, "0": 4.69}, "formation_energy_with_fermi_level_in_mid_gap_eV": 2.62, "growth_for_these_energies": {"favours_the_defect": "most", "chemical_potentials_from_elements_at_0_K_eV": {"Cl": -2.07, "O": -3.27}, "in_equilibrium_with": ["the phases into which the crystal would decompose, in its place", "elemental Zn", "solid ZnO from the Materials Project", "solid ZnCl₂ from the Materials Project"]}}, "structure": {"cell": {"a": 4.223}, "sites": [["Mg", "3c", 0, 0.5, 0.5], ["Zn", "1a", 0, 0, 0], ["O", "1b", 0.5, 0.5, 0.5], ["O", "3d", 0.5, 0, 0]], "relaxed_in": "r²SCAN", "starting_structure": "a calculated one from the Materials Project"}, "ground_state": {"method": "r²SCAN", "program": "our DFT code", "energy_above_hull_meV_per_atom": 22, "magnetic_order": "none"}, "notes_on_the_results": {"notes": ["Charges from +1 to −1 were calculated, in a supercell of 96 atoms whose images lie 10.3 Å apart. There, at one mean-value k-point, away from Γ, VASP relaxed ten defect structures with PBEsol, and then, with r²SCAN, the best at each charge that the defect held. A relaxation stops, often at its first step in the second functional, once it is predicted to gain under 4 meV more in the first or 8 meV in the second, and that gain is counted. One that runs out of steps may have up to 50 meV left. The size correction (after Kumagai and Oba) uses a static permittivity of 12.3. Of two sites it is on the one that is lowest at a charge of +1, by 0.37 eV in PBEsol. Its other charges were started only there, and on another site its levels may differ.", "Aligned by the mean electrostatic potential, HSE06's valence-band top lies 0.97 eV below r²SCAN's, and its conduction-band bottom 0.21 eV above r²SCAN's, whose gap is 3.02 eV with the supercell's settings. Unless it is said below, a deep level stays put while those edges move, so its depth changes by that edge's shift.", "The level (+1/0) is shallow: no deeper state of its electron was found by a search that began in PBEsol, and a hydrogen-like model with a calculated band mass of 0.3 free-electron masses binds it by roughly 0.027 eV.", "At a charge of +1, it has 2 Zn at 2.32 Å and 4 Mg at 2.34 Å, where O had 4 Mg at 2.11 Å and 2 Zn at 2.11 Å.", "These energies put the crystal 22 meV per atom above its competing phases of other formulas, which is within the functional's error, so it is taken as level with them, which narrows the chemical potentials' range or fixes them.", "At a charge of −1 the extra electrons spread widely from each of the search's usual starting structures that settled in PBEsol, whose conduction band lies too low. So three distorted starting structures were relaxed again at a k-point where that band lies 1.09 eV higher. None gave a settled structure with those electrons localised in the gap. A DX centre isn't ruled out.", "Only the nearest neighbours are listed, so longer bonds may be left out. HSE06 often makes so wide a gap too narrow, by a few tenths of an eV or, in the widest, by over 2 eV, so levels may lie further from one edge or both than is given, and one just inside the true gap may be missed. The edges' error also passes into the formation energies of charged states, and of those with a shallow or localised carrier."]}, "run_times": {"this_property": ["Our DFT code, r²SCAN single point (8 atoms, 128 k-points): 4 s on 4 vCPUs (AMD EPYC).", "Our DFT code, HSE06 single point with band energies (8 atoms, 5×5×5 k-mesh, bands at 1 k-point): 11 s on 16 vCPUs (AMD EPYC).", "Our DFT code, r²SCAN single point with band energies (8 atoms, 256 k-points, bands at 4 k-points): 3 s on 4 vCPUs (Intel Xeon 6975P-C).", "Our DFT code, r²SCAN DFPT Γ-point phonons, permittivity and Born charges with their ground state (8 atoms, 128 k-points, further k-points of its own for the field's response): 25 s on 4 vCPUs (Intel Xeon 6975P-C).", "pydefect, finite-size charge corrections, 9 runs: 2 to 5 s each on 4 vCPUs, summing to 25 s.", "Its runs, timed or not, include those on the perfect crystal, and any on an element, but not those behind its hull of competing phases."]}}